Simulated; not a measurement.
{"formula": "AgMo2SbO8", "space_group": "I-4", "property": "relaxed structure and formation energy", "method": {"name": "r²SCAN", "program": "dft", "known_error": "On oxides and halides in our tests, it missed measured formation enthalpies by 0.07 eV per atom and volumes by 1% on average. Its competing phases and elements may have used any of our builds. Put on one zero, their energies agreed within 0.13 meV per atom in nine of ten, but about one magnetic run in fifty ended in another state."}, "notes": ["A learned potential took the relaxation's first steps, and DFT finished it. No distortion of lower symmetry was looked for, except any that an order of spins or orbitals brings, so the crystal may be unstable against one.", "The values with spin–orbit coupling rest on a further run, with no atom moved. All the others leave it out.", "The hull is built from a list of measured and predicted phases of these elements, in the same method. Most of those were relaxed by a learned potential and then loosely by DFT, which in a few left the potential's cell as it was.", "In our tests the cohesive energies of 22 transition metals missed by 0.4 eV per atom on average, and a compound carries its elements' errors in proportion.", "A label such as Mo1 counts that element's sites, in the structure's order.", "The formation energy is relative to fcc Ag, bcc Mo, rhombohedral Sb and O₂ molecules.", "Our list of phases has no other structure of this formula, so none was compared.", "r²SCAN puts Cu's and Ag's filled d levels too high, so such a compound's gap is typically 0.8 to 1.5 eV too narrow, and can close."], "values": {"formation_energy_eV_per_atom": -1.684, "energy_above_hull_meV_per_atom": 71, "cohesive_energy_eV_per_atom": 4.97, "band_gap_eV": 2.08, "gap_is_direct": false, "least_direct_gap_eV": 2.23, "density_g_per_cm3": 5.88, "volume_Å3_per_atom": 12.93, "magnetic_order": "none", "formation_energy_with_spin_orbit_eV_per_atom": -1.678, "band_gap_with_spin_orbit_eV": 1.98, "least_direct_gap_with_spin_orbit_eV": 2.05, "dimensions_of_bonding": 3, "is_polar": false, "nearest_neighbours_Å": {"Mo–O": 1.78, "Sb–O": 2.4, "Ag–O": 2.49}, "neighbours": {"Ag": "8 O (4 at 2.49 and 4 at 2.51 Å) [AgO₈ triangular dodecahedron]", "Mo1": "4 O at 1.78 Å [MoO₄ tetrahedron]", "Mo2": "4 O at 1.78 Å [MoO₄ tetrahedron, angles 106 to 117°]", "Sb": "8 O at 2.40 Å [SbO₈ triangular dodecahedron]", "O1": "1 Mo at 1.78 Å, 1 Sb at 2.40 Å and 1 Ag at 2.51 Å", "O2": "1 Mo at 1.78 Å, 1 Sb at 2.40 Å and 1 Ag at 2.49 Å"}, "shortest_distances_of_other_pairs_Å": {"Ag–Mo": 3.69, "Mo–Sb": 3.69, "Ag–Sb": 3.86, "Mo–Mo": 3.86}, "lowest_mixture_of_other_formulas": [{"formula": "Mo9O26", "space_group": "P2/c", "share_of_atoms": 0.648, "formation_energy_eV_per_atom": -2.093, "structure_is_from": "the Materials Project"}, {"formula": "SbO2", "space_group": "C2/c", "share_of_atoms": 0.194, "formation_energy_eV_per_atom": -1.499, "structure_is_from": "the Materials Project"}, {"formula": "AgSbO3", "space_group": "Fd-3m", "share_of_atoms": 0.093, "formation_energy_eV_per_atom": -1.151, "structure_is_from": "the Materials Project"}, {"formula": "Ag", "share_of_atoms": 0.065}], "energy_above_that_mixture_meV_per_atom": 71}, "structure": {"cell": {"a": 5.225, "c": 11.365}, "sites": [["Ag", "2a", 0, 0, 0], ["Mo", "2b", 0, 0, 0.5], ["Mo", "2c", 0, 0.5, 0.25], ["Sb", "2d", 0, 0.5, 0.75], ["O", "8g", 0.1454, 0.2414, 0.5887], ["O", "8g", 0.1626, 0.7421, 0.1685]], "relaxed_in": "r²SCAN", "before_relaxation": {"source": "a calculated one from the Open Quantum Materials Database", "space_group": "I-4", "cell": {"a": 5.217, "c": 11.318}, "sites": [["Ag", "2a", 0, 0, 0], ["Mo", "2b", 0, 0, 0.5], ["Mo", "2c", 0, 0.5, 0.25], ["Sb", "2d", 0, 0.5, 0.75], ["O", "8g", 0.1493, 0.2429, 0.5903], ["O", "8g", 0.1654, 0.7452, 0.1674]]}}, "notes_on_the_results": {"notes": ["Through its 8 O, Ag shares edges with 4 Sb, and corners with 8 Mo. Through its 4 O, each Mo shares corners with 4 Ag and 4 Sb. Through its 8 O, Sb shares edges with 4 Ag, and corners with 8 Mo.", "No moments survive from a start with parallel spins.", "The band gap is indirect, from the zone-boundary point k = (0.5, 0.5, 0.5) to a point near k = (0.48, 0, 0). The least direct gap lies at a point near k = (0.05, 0.48, 0). Here k is in the reciprocal axes of the conventional cell."]}, "run_times": {"relaxation_and_ground_state": ["The learned potential PET-MAD, first guess at the structure, which DFT may not use (12 atoms): 14 s on 4 vCPUs (Intel Xeon).", "r²SCAN single point, 3 runs (12 atoms): from 6 s (36 k-points) to 12 s (245 k-points) on 4 vCPUs (AMD EPYC), summing to 30 s.", "r²SCAN relaxation (12 atoms, 75 k-points, 5 steps): 11 s on 4 vCPUs (AMD EPYC).", "r²SCAN single point with band energies, 3 runs (12 atoms, 75 k-points): from 5 s (bands at 24 k-points) to 19 s (bands at 82 k-points) on 4 vCPUs (AMD EPYC), summing to 33 s.", "r²SCAN+SOC single point with band energies (12 atoms, 36 k-points, bands at 10 k-points): 18 s on 4 vCPUs (AMD EPYC).", "Together these used 7.1 vCPU-minutes."]}}